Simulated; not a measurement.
{"formula": "LiNbO3", "space_group": "R3c", "property": "a dopant's or impurity's charge states, levels and formation energy", "of": {"defect": "C on Nb's site"}, "series": ["Guests on Nb's site in LiNbO3 (R3c)", "C on Nb's site in different crystals"], "results": {"r²SCAN": {"method": {"name": "r²SCAN supercell at one k-point, searched from several starting structures in PBEsol, corrected for its size, and set against HSE06's band edges, with the energies of the states that are stable or nearly so from a larger supercell of 190 atoms", "program": "VASP 6.6.1 for the supercells and the alignment of the band edges, and our DFT code for the host's permittivities, gap in HSE06 and competing phases, with our own scripts for the search, the relaxations and the size correction", "known_error": "As it's run here, 23 levels of single acceptors were 0.20 eV from measured ones on average, or 48% of their mean depth, and mostly too deep. It gave no value for 1 more, which may be the harder ones. The tests of the method as it's run here weren't blind: the calculation, and our rules for which values count, were refined after results on those cases had been seen, though nothing was fitted to them. With earlier builds and no larger supercell, a blind test missed our pass mark on 15 acceptors, whose depths were 0.20 eV from measured ones on average (75% of the mean depth), and mostly too large. Formation energies were checked only for 8 interstitial 3d metals in Si, and were 0.43 eV (16%) from measured ones on average, and mostly too low.", "formation_energies": "They are VASP's, all raised by 0.40 eV, which is our DFT code's difference from it on single points at a charge of −1, each with its own elements. That is because VASP's PAW files here are lighter. The codes' difference can change with the guest's valence and bonds, so at another charge most of that shift may not apply."}, "values": {"host_band_gap_in_HSE06_eV": 5.03, "stable_charges": [3, -1], "transition_levels": [{"charges": "+3/-1", "above_valence_band_eV": 1.55, "below_conduction_band_eV": 3.48}], "formation_energy_with_fermi_level_at_valence_band_top_eV": {"+3": -1.66, "+2": 0.01, "+1": 2.03, "-1": 4.53}, "formation_energy_with_fermi_level_in_mid_gap_eV": 2.02, "growth_for_these_energies": {"favours_the_defect": "most", "chemical_potentials_from_elements_at_0_K_eV": {"C": -2.35, "Nb": -7.45}, "in_equilibrium_with": ["O₂ gas at 1000 K and 1 bar", "solid Li₂CO₃ from the Materials Project", "solid LiNb₃O₈ from the Materials Project"]}, "further_charges_may_be_stable": true}, "bader_charges": {"method": "Bader's partition of r²SCAN's density in our DFT code, on VASP's structures and spins, in units of e. They are usually much smaller than formal charges.", "by_the_cell's_charge": {"+3": {"guest": 2.32, "atom_that_it_replaces": 2.87, "nearest_neighbours": [{"element": "O", "count": 3, "mean_charge": -1.29, "in_the_perfect_crystal": -1.26}]}, "−1": {"guest": 2.31, "atom_that_it_replaces": 2.87, "nearest_neighbours": [{"element": "O", "count": 3, "mean_charge": -1.31, "in_the_perfect_crystal": -1.26}]}}}, "second_code": {"method": "Our DFT code repeated the stable states in r²SCAN as single points on VASP's structures and spins, with its own PAW files and its own energies of the elements. It then searched each for a lower electronic state, with the spin free and the atoms held. The structures, the band edges, any change in a larger supercell and any hydrogen-like estimate are taken from the first calculation, so those aren't checked.", "levels_above_valence_band": {"(+3/−1)": {"VASP_eV": 1.55, "dft_eV": 1.54, "difference_as_percent_of_the_gap": -0.2}}, "formation_energy_from_the_elements_in_mid_gap": {"VASP_eV": 6.72, "dft_eV": 7.12, "difference_as_percent": 6.0}, "search_by_charge": {"+3": "It found no state more than 0.05 eV lower.", "−1": "It found no state more than 0.05 eV lower."}}}, "HSE06": {"method": {"name": "HSE06 supercell at one k-point, with the atoms relaxed from where r²SCAN left them after a search in PBEsol, and corrected for its size, with r²SCAN's changes of energy in a larger supercell of 190 atoms", "program": "Our DFT code, after the semilocal runs in VASP 6.6.1, with our own scripts for the search, the relaxations and the size correction", "known_error": "As it's run here, 22 levels of single acceptors were 0.12 eV from measured ones on average, or 29% of their mean depth. It gave no value for 2 more, which may be the harder ones. The tests of the method as it's run here weren't blind: the calculation, and our rules for which values count, were refined after results on those cases had been seen, though nothing was fitted to them."}, "values": {"host_band_gap_eV": 5.13, "stable_charges": [3, -1], "further_charges_may_be_stable": true, "transition_levels": [{"charges": "+3/-1", "above_valence_band_eV": 1.65, "below_conduction_band_eV": 3.48}]}}, "DD-RSH-CAM": {"method": {"name": "DD-RSH-CAM supercell at one k-point, with the atoms relaxed from where r²SCAN left them after a search in PBEsol, and corrected for its size, with r²SCAN's changes of energy in a larger supercell of 190 atoms", "program": "Our DFT code, after the semilocal runs in VASP 6.6.1, with our own scripts for the search, the relaxations and the size correction", "known_error": "As it's run here, 20 levels of single acceptors were 0.53 eV from measured ones on average, or 122% of their mean depth, and mostly too deep. We count that as a miss. It gave no value for 4 more, which may be the harder ones. The tests of the method as it's run here weren't blind: the calculation, and our rules for which values count, were refined after results on those cases had been seen, though nothing was fitted to them."}, "values": {"host_band_gap_eV": 6.19, "stable_charges": [3, 2, -1], "transition_levels": [{"charges": "+3/+2", "above_valence_band_eV": 2.41, "below_conduction_band_eV": 3.78}, {"charges": "+2/-1", "above_valence_band_eV": 2.41, "below_conduction_band_eV": 3.78}], "further_charges_may_be_stable": true}}}, "formation_energy_from_the_elements_in_mid_gap": {"about": "The guest comes from its element at 0 K, and any atom that it replaces returns to its own, so no compound limits their chemical potentials. The Fermi level is in the middle of HSE06's gap, and each method has its own lowest charge there. The elements have r²SCAN's structures and magnetic orders in each method, but for weak moments and moves worth under 0.05 eV, and any change that r²SCAN found in a larger supercell is added in each. Unless it's noted otherwise, the r²SCAN and rev-vdW-DF2 values are VASP's, shifted by our DFT code's difference from it on single points in r²SCAN. The HSE06 value comes from the same code and supercells as its levels, with no dispersion forces. The rev-vdW-DF2 value comes from single points in VASP on r²SCAN's structures and spins, at each charge within 0.5 eV of the lowest in r²SCAN. HSE06's and rev-vdW-DF2's formation energies haven't been checked against measurements. HSE06's value rests on elemental Nb, and a hybrid is poorly suited to a metal with partly filled d bands. The shift of VASP's values is 0.40 eV upwards.", "r²SCAN": {"program": "VASP, shifted towards our DFT code", "charge": -1, "energy_eV": 7.12}, "HSE06": {"program": "our DFT code", "charge": -1, "energy_eV": 6.7, "by_charge_with_fermi_level_at_valence_band_top_eV": {"+3": 2.67, "−1": 9.26}}, "rev-vdW-DF2": {"program": "VASP, shifted towards our DFT code", "charge": -1, "energy_eV": 6.64}, "agreement": {"on_the_sign": "they agree", "spread_eV": 0.48, "spread_as_percent_of_the_mean_size": 7}}, "explaining_quantities": {"about": "These are for the first supercell, and the charges that came out stable, except those whose energy is only an estimate. Each functional relaxes from the last one's structure, and stops once it's predicted to gain under 8 meV more (16 in r²SCAN, after its first step), so distances may be a few hundredths of an Å off its own minimum, or still the last one's. One k-point can split bonds that should be equal, by as much as 6% for a soft centre in a narrow gap, and so a splitting of that size doesn't show a real distortion. A guest's move off its site may be false too. Orbitals are Kohn–Sham ones at the supercell's one k-point, which misses the band edges, and count from that functional's own valence-band top with no correction for the cell's charge, so they aren't transition levels. The nearest atoms needn't all be bonded.", "host_band_edges_on_r²SCAN's_structure_with_the_mean_potentials_aligned": {"r²SCAN": {"valence_band_top_eV": 0.0, "conduction_band_bottom_eV": 3.94}, "HSE06": {"valence_band_top_eV": -0.71, "conduction_band_bottom_eV": 4.32}}, "host_static_permittivity_in_r²SCAN_principal_values": [24.3, 39.6, 39.6], "r²SCAN": {"moments_and_shares": "within VASP's atomic spheres", "nearest_atoms_of_the_replaced_atom_Å": {"O": [1.9, 1.9, 1.9, 2.13, 2.13, 2.14]}, "by_charge": {"+3": {"nearest_atoms_Å": {"O": [1.26, 1.31, 1.34, 2.3], "Li": [2.48, 2.57]}, "guest_off_its_site_Å": 1.17, "largest_move_of_a_host_atom_Å": 1.8, "the_cell's_moment_μB": 0, "highest_filled_orbital": {"eV": 0.88, "percent_on_the_guest": 0}, "lowest_empty_orbital": {"eV": 3.53, "percent_on_the_guest": 0}}, "-1": {"nearest_atoms_Å": {"O": [1.3, 1.3, 1.31, 2.91, 2.91, 2.91]}, "guest_off_its_site_Å": 1.0, "largest_move_of_a_host_atom_Å": 0.42, "the_cell's_moment_μB": 0, "highest_filled_orbital": {"eV": 0.17, "percent_on_the_guest": 0}, "lowest_empty_orbital": {"eV": 3.9, "percent_on_the_guest": 0}}}}, "HSE06": {"moments_and_shares": "Hirshfeld's and Voronoi's, in our DFT code", "nearest_atoms_of_the_replaced_atom_Å": {"O": [1.86, 2.13, 2.13, 2.14]}, "by_charge": {"+3": {"nearest_atoms_Å": {"O": [1.29, 1.32, 2.37], "Li": [2.47, 2.56]}, "guest_off_its_site_Å": 1.22, "largest_move_of_a_host_atom_Å": 1.83, "the_cell's_moment_μB": 0, "highest_filled_orbital": {"eV": 1.01, "percent_on_the_guest": 0}, "lowest_empty_orbital": {"eV": 4.91, "percent_on_the_guest": 0}}, "-1": {"nearest_atoms_Å": {"O": [1.29, 1.29, 1.29, 2.93, 2.93, 2.93]}, "guest_off_its_site_Å": 1.03, "largest_move_of_a_host_atom_Å": 0.45, "the_cell's_moment_μB": 0, "highest_filled_orbital": {"eV": 0.14, "percent_on_the_guest": 0}, "lowest_empty_orbital": {"eV": 5.2, "percent_on_the_guest": 0}}}}, "DD-RSH-CAM": {"moments_and_shares": "Hirshfeld's and Voronoi's, in our DFT code", "nearest_atoms_of_the_replaced_atom_Å": {"O": [1.85, 1.86, 1.86, 2.13, 2.13, 2.13]}, "by_charge": {"+3": {"nearest_atoms_Å": {"O": [1.24, 1.29, 1.3, 2.42], "Li": [2.45, 2.55]}, "guest_off_its_site_Å": 1.28, "largest_move_of_a_host_atom_Å": 1.88, "the_cell's_moment_μB": 0, "highest_filled_orbital": {"eV": 0.94, "percent_on_the_guest": 0}, "lowest_empty_orbital": {"eV": 6.0, "percent_on_the_guest": 0}}, "+2": {"nearest_atoms_Å": {"O": [1.24, 1.28, 1.3, 2.62], "Li": [2.48, 2.55]}, "guest_off_its_site_Å": 1.28, "largest_move_of_a_host_atom_Å": 1.29, "the_cell's_moment_μB": 1, "moment_on_the_guest_μB": 0.0, "highest_filled_orbital": {"eV": 1.51, "percent_on_the_guest": 0}, "lowest_empty_orbital": {"eV": 6.01, "percent_on_the_guest": 1}}, "-1": {"nearest_atoms_Å": {"O": [1.28, 1.28, 1.28, 2.93, 2.93, 2.93]}, "guest_off_its_site_Å": 1.05, "largest_move_of_a_host_atom_Å": 0.55, "the_cell's_moment_μB": 0, "highest_filled_orbital": {"eV": 0.12, "percent_on_the_guest": 0}, "lowest_empty_orbital": {"eV": 6.28, "percent_on_the_guest": 0}}}}}, "structure": {"host": {"relaxed_in": "r²SCAN", "relaxed_by": "our DFT code", "cell": {"a": 5.138, "c": 13.884}, "sites": [["Li", "6a", 0, 0, 0], ["Nb", "6a", 0, 0, 0.2181], ["O", "18b", 0.0448, 0.3435, 0.2812]], "starting_structure": "a measured one from the Crystallography Open Database"}, "defect_in_r²SCAN": {"supercell_vectors_Å": [[-5.138, -8.899, 0.0], [-10.275, 0.0, 0.0], [-5.138, -2.966, -9.256]], "the_16_nearest_atoms_from_the_guest_by_charge_Å": {"+3": [["O", 0.3, 1.1, 0.54], ["O", 0.04, -1.17, 0.59], ["O", -0.52, -0.02, -1.24], ["O", 2.08, -0.34, -0.93], ["Li", -1.5, -1.76, -0.89], ["Li", -1.53, 1.38, 1.52], ["O", -2.45, -0.33, 0.8], ["O", 2.1, 0.85, -1.7], ["Li", 1.16, 2.62, -0.87], ["Nb", -1.46, -1.64, 2.14], ["O", -0.76, -0.13, 3.03], ["O", 2.06, -1.45, -1.87], ["Nb", -1.43, 1.37, -2.48], ["O", -0.74, 2.84, -1.57], ["Li", 1.16, -3.05, 1.39], ["O", -3.08, 1.14, -1.6]], "-1": [["O", -0.73, -1.08, 0.01], ["O", -0.57, 1.17, 0.01], ["O", 1.3, -0.09, 0.01], ["O", 0.9, -1.67, 2.21], ["O", -1.89, 0.05, 2.21], ["O", 0.99, 1.61, 2.22], ["Li", -2.53, 1.44, 0.6], ["Li", 0.02, -2.91, 0.6], ["Li", 2.51, 1.47, 0.6], ["Li", 0.0, -0.01, 3.0], ["O", 0.9, 1.44, -2.54], ["O", -1.69, 0.06, -2.54], ["O", 0.79, -1.5, -2.54], ["Nb", 2.57, -1.53, 1.32], ["Nb", -2.61, -1.46, 1.32], ["Nb", 0.04, 2.99, 1.32]]}}}, "notes": {"on all the methods": ["Charges from +3 to −1 were calculated, in a supercell of 80 atoms whose images lie 10.3 Å apart. There, at one mean-value k-point, away from Γ, VASP relaxed 91 defect structures with PBEsol, and then, with r²SCAN, the best at each charge that the defect held. A relaxation stops, often at its first step in the second functional, once it is predicted to gain under 4 meV more in the first or 8 meV in the second (16 after its first step), and that gain is counted. One that runs out of steps may have up to 50 meV left. The size correction (after Kumagai and Oba) uses a static permittivity of 24 to 40 by axis. Of the structures in PBEsol, 48 began from random distortions, at charges of +3, +2, 0 and −1, and one of these came to no usable end. Where PBEsol left other forms near the best there, the lowest few were relaxed in r²SCAN too. Last, eight in PBEsol began from the best structure of a nearby charge. That stage found no clearly lower state that is counted.", "This C has no valence electron left to give once the defect's charge is −1, so at +3 the further holes are on the host's atoms.", "Only the nearest neighbours are listed, so longer bonds may be left out.", "Every value leaves out spin–orbit coupling, which in r²SCAN narrows the host's gap by 0.04 eV (1%).", "The host was relaxed with its symmetry kept. On a coarser k-mesh that both codes took, VASP's gap with the supercell's PAW files differs from our DFT code's in HSE06 by −0.108 eV (−2.2%), and in DD-RSH-CAM by −0.125 eV (−2.1%). The conduction-band bottom is set by our DFT code's gap, so depths below it from VASP's cells would change by as much against VASP's own.", "DD-RSH-CAM's share of exact exchange comes from the electronic permittivity in r²SCAN, and wasn't made self-consistent. Fitted to the screening in the random-phase approximation on r²SCAN's bands, its inverse range is 1.40 Å⁻¹.", "The search can still miss a lower structure. In 91 settled defects of a random sample, twelve further random starting structures at each charge that they held lowered the least energy at some Fermi level by over 0.1 eV in 11, in r²SCAN's first supercell. The median of those falls was 0.4 eV (17% of the gap), and the largest 1.9 eV. Counting unstable charges too, 27 of 424 states fell by over 0.1 eV. This record's values include no such further random structures.", "To scale any error here, 0.1 eV is 2% of this crystal's gap in HSE06. The tests and other runs of ours that the methods' notes cite mostly used earlier builds of the programs."], "on r²SCAN": ["Aligned by the mean electrostatic potential, HSE06's valence-band top lies 0.71 eV below r²SCAN's, and its conduction-band bottom 0.38 eV above r²SCAN's, whose gap is 3.94 eV with the supercell's settings. Unless it is said below, a deep level stays put while those edges move, so its depth changes by that edge's shift.", "With r²SCAN, VASP also relaxed the states that are stable or nearly so in a larger supercell, of 190 atoms whose images lie 13.7 Å apart, and corrected them likewise. That changed their energies by −0.02 eV at +3, +0.02 eV at +2, −0.04 eV at +1, −0.05 eV at 0, −0.06 eV at 0 with the hole trapped and −0.08 eV at −1. The results include those changes, while the structures and the relaxation that follows a capture are the first cell's. Any other charge takes the change of the nearest one that was repeated without a trapped carrier. Counting from the valence-band top, the first cell alone gave (+3/−1) at 1.56 eV.", "The level (+3/−1) takes more than one electron at once (negative U), and there the charge +2 lies 0.12 eV higher, +1 lies 0.59 eV higher and 0 lies 0.27 eV higher with its hole self-trapped (and its self-interaction taken out).", "At a charge of −1, it has 3 O at 1.30 Å, where Nb had 6 O at 1.88 to 2.14 Å (of which 3 O are now 3.05 Å away), and lies 1.0 Å off the site. At a charge of +3, it has 3 O at 1.26 to 1.34 Å, where Nb had 6 O at 1.88 to 2.14 Å (of which 3 O are now 2.30 to 3.14 Å away), and lies 1.2 Å off the site, and one O atom has moved 1.8 Å off its site, and two O have formed a bond of 1.42 Å.", "The following capture's numbers are only for information, and aren't settled, since one of its two states is never stable. At a charge of 0 the defect can capture an electron from the conduction-band bottom, which frees 3.75 eV. The atoms then move, by 2.7 amu^½ Å in mass-weighted distance, and give 1.41 eV to phonons, so the emission peaks at 2.34 eV. Of that relaxation, 0.33 eV is the correction for the cell's size, mostly for the ions' polarisation beyond it. The motion and its forces are only those within the cell. By the forces that set off that motion, the phonons' mean energy is 65 meV, and so the Huang–Rhys factor is 22. That makes the band 0.71 eV wide at half its height in the cold, and 0.77 eV at 300 K. The two states' parabolas cross 0.97 eV up, which is the classical barrier to capture without light. Any error in HSE06's gap passes into these energies. This capture is at the level (0/−1), 1.28 eV above the valence-band top and 3.75 eV below the conduction-band bottom. That isn't among the levels above, since the state at a charge of 0 misses being stable by 0.27 eV where it comes nearest. In that state the hole traps itself. 68% of its orbital is on one O, with 13% on another O nearby. The first O's bond to Nb, of 1.79 Å, lengthens by 0.19 Å, and its 2 bonds to Li, of 1.90 to 1.99 Å, lengthen by 0.04 Å. The O moves 0.21 Å relative to those neighbours.", "With the Fermi level at the valence-band top, the formation energy is 3.25 eV at a charge of 0. By these runs that charge is never stable.", "O₂ is taken as no richer than at 1000 K and 1 bar, and all else is at 0 K. With the Fermi level less than 0.55 eV above the valence-band top, or less than 0.50 eV below the conduction-band bottom, its energy is below zero, so it would form until it had pushed the Fermi level back.", "In such a compound of Nb, HSE06's gap may be too wide as well as too narrow, and the levels' depths err with it. The edges' error also passes into the formation energies of charged states, and of those with a shallow or localised carrier.", "The search didn't go past a charge of +3, at which two O are bonded to each other. Such a state can often take a further hole, so a higher charge may be stable.", "At a charge of +3, some of the holes are in a bond between the host's own O atoms. In r²SCAN the lowest such bond that we found in the perfect crystal, calculated likewise, has its own level (+2/0) 0.97 eV above the valence-band top. To move two of the defect's holes into one far away would cost 1.75 eV at +3. The perfect crystal wasn't tried with several such bonds, which may attract each other, so a level at which a second one forms may still be the host's.", "The chemical potentials rest on energies at 0 K in r²SCAN, by our DFT code, of the elements, the host and any competing phases, each relaxed within its symmetry and searched for lower magnetic states in small cells. Those phases were picked from lists of known and predicted crystals by earlier calculations and learned potentials' estimates, so one may have been missed. Unmeasured cells that seem to be only the host with a little of the guest weren't counted.", "Between the charges +3 and −1 this C's Bader charge changes by only 0.01 e, so the carriers that make that difference probably lie mostly on the host's atoms."], "on HSE06": ["Our DFT code then relaxed the perfect cell and seven of the defect's structures in HSE06, on the same lattice. The perfect cell's atoms moved by up to 0.06 Å, which gained 0.96 eV, and the defect's structures were given the same moves beforehand. The valence-band top and the gap of 5.13 eV are HSE06's by our DFT code for the crystal's own cell, whose atoms were relaxed likewise, but on a k-mesh and with its symmetry kept. That widened the gap by 0.10 eV.", "At each structure's end our DFT code searched for a lower electronic state, with the net spin free. The atoms were held in that search, so it can miss a state that is lower only once they have moved. For the states that count it found none more than 0.03 eV lower.", "With r²SCAN, VASP also relaxed the states that are stable or nearly so in a larger supercell, of 190 atoms whose images lie 13.7 Å apart, and corrected them likewise. That changed their energies by −0.02 eV at +3, +0.02 eV at +2, −0.04 eV at +1, −0.06 eV at 0 and −0.08 eV at −1. HSE06 wasn't run in that cell, and its energies at those charges are given the same changes. Any other charge takes the change of the nearest one that was repeated without a trapped carrier. Where its own hole is spread and not trapped, that state takes the change of the one without it.", "As the Fermi level rises through the gap, the defect's charge goes from +3 to −1. (+3/−1) lies 1.65 eV above the valence-band top and 3.48 eV below the conduction-band bottom. It takes more than one electron at once (negative U), and there the charge +2 lies 0.08 eV higher, +1 lies 0.63 eV higher and 0 lies 0.37 eV higher.", "Counting from the valence-band top, the study from r²SCAN's energies, in HSE06's gap of 5.03 eV on r²SCAN's structure, has (+3/−1) at 1.55 eV.", "At a charge of −1, it has 3 O at 1.29 Å, where Nb had 6 O at 1.84 to 2.14 Å (of which 3 O are now 3.10 Å away), and lies 1.0 Å off the site.", "At a charge of +1 it can rearrange, but the best such structure that was found misses being stable by 0.63 eV where it comes nearest: it has 4 O at 1.24 to 2.33 Å, where Nb had 6 O at 1.84 to 2.14 Å (of which 2 O are now 2.62 to 3.12 Å away), and lies 0.7 Å off the site, and one O atom has moved 1.3 Å towards the defect's site, and two O have formed a bond of 1.43 Å.", "The defect's own relaxation in HSE06 gained 0.16 eV at +3, 0.13 eV at +2, 0.14 eV at +1, 0.15 eV at 0 and 0.10 eV at −1.", "The following capture's numbers are only for information, and aren't settled, since one of its two states isn't counted as stable. At a charge of 0 the defect can capture an electron from the conduction-band bottom, which frees 3.85 eV. Of that relaxation, 0.34 eV is the correction for the cell's size, mostly for the ions' polarisation beyond it. The motion and its forces are only those within the cell. By the forces that set off that motion, the phonons' mean energy is 64 meV, and so the Huang–Rhys factor is 29. That makes the band 0.82 eV wide at half its height in the cold, and 0.89 eV at 300 K. The two states' parabolas cross 0.52 eV up, which is the classical barrier to capture without light. Any error in HSE06's gap passes into these energies. This capture is at the level (0/−1), 1.28 eV above the valence-band top and 3.85 eV below the conduction-band bottom. That isn't among the levels above, since the state at a charge of 0 misses being stable by 0.37 eV where it comes nearest. In that state, with one unpaired electron and 78% of the atoms' spin on one O, it has 3 O at 1.29 Å, where Nb had 6 O at 1.84 to 2.14 Å (of which 3 O are now 3.08 to 3.29 Å away), and lies 1.0 Å off the site.", "In such a compound of Nb, HSE06's gap may be too wide as well as too narrow, and the levels' depths err with it.", "At a charge of +3, some of the holes are in a bond between the host's own O atoms. In HSE06 the lowest such bond that we found in the perfect crystal, calculated likewise, has its own level (+2/0) 1.07 eV above the valence-band top. To move two of the defect's holes into one far away would cost 1.78 eV at +3. The perfect crystal wasn't tried with several such bonds, which may attract each other, so a level at which a second one forms may still be the host's."], "on DD-RSH-CAM": ["Our DFT code then relaxed the perfect cell and seven of the defect's structures in DD-RSH-CAM, on the same lattice. The perfect cell's atoms moved by up to 0.08 Å, which gained 1.75 eV, and the defect's structures were given the same moves beforehand. The valence-band top and the gap of 6.19 eV are DD-RSH-CAM's by our DFT code for the crystal's own cell, whose atoms were relaxed likewise, but on a k-mesh and with its symmetry kept. That widened the gap by 0.16 eV. DD-RSH-CAM's share of exact exchange falls from 100% at short range to 20% at long range, which is the inverse of the crystal's electronic permittivity, and is half way between at 0.3 Å. Where a band edge is made of d levels whose shell isn't full, DD-RSH-CAM's gap can be far too wide: by 1 to 3 eV in the monoxides from MnO to NiO (Liu et al., 2020, J. Phys.: Condens. Matter 32, 015502). In our tests it is 0.7 eV too wide in TiO₂, whose shell is empty, and in LiCoO₂, whose cobalt has no moment, it is 6.5 eV where HSE06 gives 4.2.", "At each structure's end our DFT code searched for a lower electronic state, with the net spin free. The atoms were held in that search, so it can miss a state that is lower only once they have moved. For the states that count it found none more than 0.03 eV lower.", "With r²SCAN, VASP also relaxed the states that are stable or nearly so in a larger supercell, of 190 atoms whose images lie 13.7 Å apart, and corrected them likewise. That changed their energies by −0.02 eV at +3, +0.02 eV at +2, −0.04 eV at +1, −0.06 eV at 0 and −0.08 eV at −1. DD-RSH-CAM wasn't run in that cell, and its energies at those charges are given the same changes. Any other charge takes the change of the nearest one that was repeated without a trapped carrier. Where its own hole is spread and not trapped, that state takes the change of the one without it.", "As the Fermi level rises through the gap, the defect's charge goes from +3 to +2, then −1. (+3/+2) lies 2.41 eV above the valence-band top and 3.78 eV below the conduction-band bottom. (+2/−1) lies 2.41 eV above the valence-band top and 3.78 eV below the conduction-band bottom. It takes more than one electron at once (negative U), and there the charge +1 lies 0.36 eV higher and 0 lies 0.15 eV higher.", "Counting from the valence-band top, the study from r²SCAN's energies, in HSE06's gap of 5.0 eV, has (+3/−1) at 1.55 eV. That puts (+3/−1) 3.48 eV below HSE06's conduction-band bottom.", "At a charge of −1, it has 3 O at 1.28 Å, where Nb had 6 O at 1.83 to 2.13 Å (of which 3 O are now 3.14 Å away), and lies 1.1 Å off the site. At a charge of +2, with one unpaired electron and 96% of the atoms' spin on two O, it has 3 O at 1.24 to 1.30 Å, where Nb had 6 O at 1.83 to 2.13 Å (of which 3 O are now 2.75 to 3.15 Å away), and lies 1.3 Å off the site, and one O atom has moved 1.3 Å off its site, and two O have formed a bond of 1.29 Å. At a charge of +3, it has 3 O at 1.24 to 1.30 Å, where Nb had 6 O at 1.83 to 2.13 Å (of which 3 O are now 2.42 to 3.24 Å away), and lies 1.3 Å off the site, and one O atom has moved 1.9 Å off its site, and two O have formed a bond of 1.39 Å.", "The defect's own relaxation in DD-RSH-CAM gained 0.38 eV at +3, 0.31 eV at +2, 0.33 eV at +1, 0.31 eV at 0 and 0.19 eV at −1.", "The following capture's numbers are only for information, and aren't settled, since one of its two states isn't counted as stable. At a charge of 0 the defect can capture an electron from the conduction-band bottom, which frees 3.93 eV. The atoms then move, by 3.0 amu^½ Å in mass-weighted distance, and give 2.06 eV to phonons, so the emission peaks at 1.88 eV. Of that relaxation, 0.36 eV is the correction for the cell's size, mostly for the ions' polarisation beyond it. The motion and its forces are only those within the cell. By the forces that set off that motion, the phonons' mean energy is 64 meV, and so the Huang–Rhys factor is 32. That makes the band 0.85 eV wide at half its height in the cold, and 0.93 eV at 300 K. The two states' parabolas cross 0.43 eV up, which is the classical barrier to capture without light. Any error in DD-RSH-CAM's gap passes into these energies. This capture is at the level (0/−1), 2.26 eV above the valence-band top and 3.93 eV below the conduction-band bottom. That isn't among the levels above, since the state at a charge of 0 misses being stable by 0.15 eV where it comes nearest. In that state, with one unpaired electron and 84% of the atoms' spin on one O, it has 3 O at 1.28 Å, where Nb had 6 O at 1.83 to 2.13 Å (of which 3 O are now 3.12 to 3.27 Å away), and lies 1.1 Å off the site.", "The search didn't go past a charge of +3, at which two O are bonded to each other. Such a state can often take a further hole, so a higher charge may be stable.", "The search can miss holes that are trapped on separate anions, and the hybrid was given a further start for them only where its notes say so, on one choice of atoms. So a state with several holes may lie lower than any here, by some tenths of an eV or more, which would move or add levels on the valence band's side.", "At a charge of +3 or +2, some of the holes are in a bond between the host's own O atoms. In DD-RSH-CAM the lowest such bond that we found in the perfect crystal, calculated likewise, has its own level (+2/0) 1.80 eV above the valence-band top. To move two of the defect's holes into one far away would cost 1.59 eV at +3 and 1.38 eV at +2. The perfect crystal wasn't tried with several such bonds, which may attract each other, so a level at which a second one forms may still be the host's."]}, "run_times": ["HSE06 single point, with a search for lower states, in our DFT code, 2 runs (80 atoms): 359 to 400 s each on 8 vCPUs (AMD EPYC, Intel Xeon).", "HSE06 relaxation, with a search for lower states, in our DFT code, 8 runs (80 atoms): 281 to 2,999 s each on 8 vCPUs (AMD EPYC, Intel Xeon).", "HSE06 band edges of the host in our DFT code (10 atoms): 14 s on 16 vCPUs (AMD EPYC).", "HSE06 relaxation of the host's own cell in our DFT code (10 atoms): 31 s on 8 vCPUs (AMD EPYC).", "HSE06 band edges of the host in our DFT code (10 atoms): 104 s on 8 vCPUs (Intel Xeon).", "DD-RSH-CAM single point, with a search for lower states, in our DFT code, 2 runs (80 atoms): 384 to 454 s each on 8 vCPUs (AMD EPYC, Intel Xeon).", "DD-RSH-CAM relaxation, with a search for lower states, in our DFT code, 8 runs (80 atoms): 386 to 4,256 s each on 8 vCPUs (AMD EPYC, Intel Xeon).", "DD-RSH-CAM band edges of the host in our DFT code (10 atoms): 30 s on 16 vCPUs (AMD EPYC).", "DD-RSH-CAM relaxation of the host's own cell in our DFT code (10 atoms): 57 s on 8 vCPUs (AMD EPYC).", "DD-RSH-CAM band edges of the host in our DFT code (10 atoms): 84 s on 8 vCPUs (Intel Xeon).", "HSE06 single point of a reference in our DFT code, 2 runs (1 to 4 atoms): 20 to 24 s each on 8 vCPUs (AMD EPYC).", "r²SCAN single point, with a search for lower states, in our DFT code, 3 runs (80 atoms): 29 to 118 s each on 8 vCPUs (AMD EPYC, Intel Xeon).", "r²SCAN single point of a reference in our DFT code, 2 runs (1 to 4 atoms): 4 to 5 s each on 8 vCPUs (AMD EPYC)."]}